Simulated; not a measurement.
{"formula": "CaZnF4", "space_group": "I4_1/a", "property": "lattice thermal conductivity", "of": {"temperature_K": 300}, "method": {"name": "the phonons' Boltzmann equation with three-phonon, four-phonon and isotope scattering, and wave-like tunnelling between branches, on forces from r²SCAN", "program": "The DFT code, phono3py 4.13 and FourPhonon 1.3, with our own scripts for the force constants", "known_error": "In our test of r²SCAN near 300 K on 7 crystals with such strongly damped phonons, it was typically a factor of 1.4 from the measured value, and mostly too low."}, "notes": ["The conductivity is a mean over directions, for the perfect lattice as it is at 0 K, whether or not that survives to this temperature.", "The force constants were fitted to the forces in 118 randomly displaced supercells, with Born charges found by perturbation theory with r²SCAN.", "The strongest bonds set the cubic forces' share, which says little of a loosely held atom.", "The carriers' medians are weighted by the heat that each mode carries, and that of the free path needn't be the product of the other two. These medians follow whichever modes still carry the heat, so more scattering can raise them.", "Branches are counted from the lowest at each wavevector.", "The phonons' mesh has 810 wavevectors, and a listed mode's share of the heat is that of all its equivalent wavevectors together. The modes nearest Γ also stand for the longer waves that the mesh misses, so their shares, and those of the lowest frequencies, depend on the mesh. The four-phonon rates are sampled at random, so the lifetime and share of a mode that is scattered mostly that way can be far off.", "Tunnelling between branches is in the conductivity, and is left out of the shares of the heat and of the medians.", "The grains' walls are taken to scatter every phonon. The values by axis within one grain have the bulk crystal's tunnelling.", "Wavevectors q are in the reciprocal axes of the conventional cell.", "The remaining notes are on the crystal's structure and ground state.", "The gap of a halide in r²SCAN is typically 25 to 35% too narrow, by our tests."], "caution": "Some of these results are doubtful; see the notes after them.", "structure": {"origin_choice": 2, "cell": {"a": 5.256, "c": 10.988}, "sites": [["Ca", "4a", 0, 0.25, 0.125], ["Zn", "4b", 0, 0.25, 0.625], ["F", "16f", 0.1795, 0.0095, 0.2857]], "relaxed_in": "r²SCAN", "starting_structure": "a measured one from the Crystallography Open Database"}, "values": {"conductivity_W_per_m_K": 2.2, "conductivity_by_axis_W_per_m_K": {"a": 2.4, "b": 2.4, "c": 1.7}, "isotopically_pure_conductivity_W_per_m_K": 2.2, "conductivity_in_100_nm_grains_W_per_m_K": 2.0, "conductivity_by_axis_within_one_100_nm_grain_W_per_m_K": {"a": 2.2, "b": 2.2, "c": 1.6}, "frequency_below_which_heat_is_carried_in_100_nm_grains_cm-1": {"50%": 68, "90%": 248}, "percent_of_heat_by_the_lowest_three_branches_in_100_nm_grains": 57, "lattice_thermal_diffusivity_mm2_per_s": 0.76, "isochoric_heat_capacity_MJ_per_m3_K": 2.83, "heat_carriers": {"median_free_path_nm": 3.7, "median_speed_km_per_s": 2.5, "median_lifetime_ps": 1.3, "percent_of_heat_capacity_that_carries_half_the_heat": 1.9}, "frequency_below_which_heat_is_carried_cm-1": {"50%": 55, "90%": 237}, "percent_of_heat_by_frequency_cm-1": {"0 to 50": 46, "50 to 100": 21, "100 to 150": 12, "150 to 200": 7, "200 to 250": 5, "250 to 300": 5, "over 300": 4}, "percent_of_heat_by_branch": {"1": 25, "2": 20, "3": 16, "4": 4, "5": 4, "6": 3, "7 to 36": 28}, "modes_that_carry_the_most_heat": [{"branch": 3, "at": "q = (1/9, 0, 0)", "equivalent_wavevectors": 4, "frequency_cm-1": 40, "speed_km_per_s": 5.7, "lifetime_ps": 7.5, "percent_of_heat": 4.1}, {"branch": 2, "at": "q = (1/9, 0, 1/5)", "equivalent_wavevectors": 8, "frequency_cm-1": 29, "speed_km_per_s": 3.0, "lifetime_ps": 15, "percent_of_heat": 3.8}, {"branch": 1, "at": "q = (1/9, 0, 0)", "equivalent_wavevectors": 4, "frequency_cm-1": 8, "speed_km_per_s": 5.3, "lifetime_ps": 7.2, "percent_of_heat": 3.5}, {"branch": 3, "at": "q = (1/9, 0, 1/5)", "equivalent_wavevectors": 8, "frequency_cm-1": 48, "speed_km_per_s": 5.0, "lifetime_ps": 4.1, "percent_of_heat": 2.8}, {"branch": 3, "at": "q = (0, 0, 1/5)", "equivalent_wavevectors": 2, "frequency_cm-1": 33, "speed_km_per_s": 5.2, "lifetime_ps": 14, "percent_of_heat": 2.6}, {"branch": 2, "at": "q = (1/9, 1/9, 0)", "equivalent_wavevectors": 4, "frequency_cm-1": 28, "speed_km_per_s": 4.2, "lifetime_ps": 8.9, "percent_of_heat": 2.2}, {"branch": 2, "at": "q = (1/9, 1/9, 1/5)", "equivalent_wavevectors": 8, "frequency_cm-1": 34, "speed_km_per_s": 2.8, "lifetime_ps": 9.2, "percent_of_heat": 1.8}, {"branch": 2, "at": "q = (1/9, 0, 0)", "equivalent_wavevectors": 4, "frequency_cm-1": 17, "speed_km_per_s": 2.5, "lifetime_ps": 14, "percent_of_heat": 1.5}], "heat_capacity_weighted_anharmonic_linewidth_percent_of_frequency": 6.3, "cubic_forces_at_classical_thermal_displacements_percent_of_harmonic": 24, "four_phonon_percent_of_heat_carrying_phonons_scattering": 20, "tunnelling_percent_of_conductivity": 28}, "ground_state": {"method": "r²SCAN", "program": "dft", "energy_above_hull_meV_per_atom": 13, "magnetic_order": "none"}, "notes_on_the_results": {"notes": ["The conductivity would be 22% higher without four-phonon scattering, and 1% lower in the relaxation-time approximation.", "Our own correction for the longest sound waves, which phono3py's mesh samples poorly, gives 8% of the conductivity.", "Tunnelling isn't calculated again for the mean values without four-phonon scattering, with one isotope of each element and in grains, but is held at 0.61 W/(m K).", "By the fitted force constants, the lowest optical mode at Γ is 78 cm⁻¹, with 64% of its kinetic energy on Zn and 31% on F; and the lowest mode of the waves that double the cell, at q = (1/2, 0, 1/2), is 31 cm⁻¹, with 47% of its kinetic energy on F, 41% on Zn and 13% on Ca. Under 40 cm⁻¹ the fit can be off by tens of cm⁻¹, and can hide a weak instability.", "At 300 K its phonons are strongly damped. Heat then also shifts their frequencies, which is left out, and can change the value by a third or more.", "A separate calculation of its harmonic spectrum, by frozen waves, found no imaginary mode at its own wavevectors.", "The remaining notes are on the crystal's structure and ground state.", "Learned potentials relaxed some other structures of this formula and put them higher, and DFT didn't calculate them, so one may still be lower."]}, "run_times": {"this_property": ["Drawing of randomly displaced supercells: 3 s on 4 vCPUs (AMD EPYC).", "r²SCAN single point, 98 runs: from 7 s (36 atoms, 4 k-points) to 31 s (48 atoms, 2×2×2 k-mesh) on 4 vCPUs (AMD EPYC), summing to 30 min.", "r²SCAN single point, 24 runs: from 7 s (60 atoms, 6 k-points) to 18 s (60 atoms, 12 k-points) on 16 vCPUs, summing to 3.9 min.", "r²SCAN DFPT permittivity and Born charges with their ground state (12 atoms, 75 k-points, further k-points of its own for the field's response): 8 s on 16 vCPUs (AMD EPYC).", "phono3py and FourPhonon, phonon Boltzmann transport with three-phonon scattering and randomly sampled four-phonon processes, after a fit of force constants to given forces (12 atoms, 810 three-phonon q-points): 3.4 min on 16 vCPUs (Intel Xeon).", "Together these used 4.0 vCPU-hours."]}}